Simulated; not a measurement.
{"formula": "CaPdSn2", "space_group": "P2_1/m", "property": "Bader charges", "method": {"name": "r²SCAN, with Bader's analysis of the density", "program": "our DFT code", "known_error": "In our tests on over 100 crystals, our DFT code's and VASP's mean charges of an element differed by 0.01 e in the median, and by about 0.3 e at most, in perchlorates, where our DFT code's match a calculation with all the electrons."}, "notes": ["Sites are numbered by element in the order of the structure's list, and are given only where an element's atoms differ by 0.05 e or more.", "A Bader charge is not an oxidation state: in a salt it's usually smaller, and in an alloy it also counts how the atoms share the space.", "Our own script averages the atoms' charges, and gives any maximum of the density on a bond between two like atoms of a non-metal or metalloid to those atoms.", "Electrons between the atoms, as in an electride, count as an atom's unless the density has a maximum there.", "The values leave out spin–orbit coupling."], "values": {"mean_charges_e": {"Ca": 1.43, "Pd": -1.05, "Sn": -0.19}, "charges_of_unlike_sites_e": {"Sn1": -0.55, "Sn2": 0.16}, "mean_basin_volumes_Å3": {"Ca": 15.4, "Pd": 25.0, "Sn": 29.1}}, "structure": {"cell": {"a": 4.435, "b": 4.427, "c": 10.201, "beta": 99.86}, "sites": [["Ca", "2e", 0.1402, 0.25, 0.2242], ["Pd", "2e", 0.3149, 0.25, 0.6582], ["Sn", "2e", 0.4045, 0.25, 0.9187], ["Sn", "2e", 0.7509, 0.25, 0.4994]], "relaxed_in": "r²SCAN", "starting_structure": "a calculated one from the Alexandria database"}, "ground_state": {"method": "r²SCAN", "program": "our DFT code", "energy_above_hull_meV_per_atom": 40, "magnetic_order": "none"}, "notes_on_the_results": {"notes": ["The remaining notes are on the crystal's structure and ground state.", "The crystal lies 40 meV per atom above another structure of this formula, one from the Materials Project in space group Cmcm."]}, "run_times": {"this_property": ["Our DFT code, r²SCAN single point with Bader charges (8 atoms, 432 k-points): 23 s on 16 vCPUs (Intel Xeon)."]}}